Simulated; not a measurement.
{"formula": "Cd2Re2O7", "space_group": "Fd-3m", "property": "relaxed structure and ground state", "method": {"name": "LDA", "program": "dft", "in_general": "The crystal is relaxed with density functional theory in a plane-wave PAW code, using LDA, the local density approximation, with spin. DFT starts from a learned potential's guess (PET-MAD or PET-OMat) where that lies near the starting structure, and from the starting structure too where the guess goes far. A few collinear magnetic orders are tried wherever a moment survives, and the relaxation keeps the starting symmetry unless such an order lowers it. All this is at 0 K, for perfectly ordered crystals, without zero-point energy, spin–orbit coupling, a Hubbard U or long-range dispersion forces.", "caveats": ["The ground state's runs didn't search the filling of the open d or f shell, so a state of lower energy, perhaps with a gap, may have been missed.", "Its PAW files were made for PBE, and in tests two programs' LDA formation energies typically differed by 0.01 eV per atom, and by 0.02 in oxides."]}, "values": {"volume_Å3_per_atom": 11.83, "density_g_per_cm3": 9.05, "formation_energy_eV_per_atom": -1.638, "band_gap_eV": 0.0, "magnetic_order": "ferromagnetic", "net_spin_moment_μB_per_formula_unit": 0.35, "largest_atomic_spin_moment_μB": 0.07}, "structure": {"origin_choice": 2, "cell": {"a": 10.135}, "sites": [["Cd", "16c", 0, 0, 0], ["Re", "16d", 0.5, 0.5, 0.5], ["O", "8a", 0.125, 0.125, 0.125], ["O", "48f", 0.4348, 0.125, 0.125]], "relaxed_in": "LDA", "starting_structure": "a measured one from the Crystallography Open Database", "before_relaxation": {"space_group": "Fd-3m", "origin_choice": 2, "cell": {"a": 10.219}, "sites": [["Cd", "16c", 0, 0, 0], ["Re", "16d", 0.5, 0.5, 0.5], ["O", "8a", 0.125, 0.125, 0.125], ["O", "48f", 0.4411, 0.125, 0.125]]}}, "measured": ["Measured at an unlisted temperature: a = 10.219 Å (Donohue et al., Inorganic Chemistry 4, 1152, 1965; COD 4344503). The relaxed volume is 2.5% smaller. In the measured cell, the relaxed fractional coordinates put every atom within 0.07 Å of its measured place."], "notes_on_the_results": {"notes": ["Relaxed Cd₂Re₂O₇: space group Fd-3m, 22 atoms in the primitive cell, 11.83 Å³ per atom, 9.05 g/cm³", "Neighbours: Cd has 8 O (2 at 2.19 and 6 at 2.59 Å, the nearest two 180° apart). Re has 6 O at 1.91 Å [ReO₆ octahedron]. O1 has 4 Cd at 2.19 Å. O2 has 2 Re at 1.91 Å (139° apart) and 2 Cd at 2.59 Å. The shortest Cd–Cd distance is 3.58 Å, Cd–Re 3.58 Å and Re–Re 3.58 Å.", "Formation energy: −1.638 eV per atom, from hcp Cd (space group P6_3/mmc), hcp Re (space group P6_3/mmc) and O₂ molecules.", "Magnetism: undecided, since the lowest states are too close to rank with confidence. One has no moments, and the results here are for another, which is ferromagnetic, with a net moment of 0.35 μB per formula unit (μ₀M = 0.032 T). The moments within atomic spheres, whose radii are about 0.4 of each atom's shortest bond and so grow with it, are Re 0.07 μB.", "This is the lowest state found from six collinear starts. On the structure relaxed from parallel spins, rougher runs with fewer k-points give the states these energies in meV per Re: parallel, 0; no moments, +4.6. With the full k-points, and relaxed only where that promised a gain, the best other state lies 0.1 meV per Re higher.", "Band gap (LDA): none, so it is a metal. The density of states at the Fermi level, averaged over about 0.1 eV, is 0.66 per eV per atom. Its spin polarisation is 16%, in favour of the minority spin."]}, "run_times": {"this_calculation": ["LDA single point, 9 runs: from 3 s (22 atoms, 4×4×4 k-mesh, light settings) to 22 s (44 atoms, 32 k-points, spin-polarised, light settings) on 4 vCPUs (AMD EPYC), summing to 2.0 min.", "LDA relaxation (22 atoms, 6×6×6 k-mesh, spin-polarised, 5 steps): 26 s on 16 vCPUs (Intel Xeon).", "LDA single point with band energies (22 atoms, 7×7×7 k-mesh, bands at 47 k-points, spin-polarised): 24 s on 16 vCPUs (AMD EPYC).", "Together these used 21 vCPU-minutes."]}}